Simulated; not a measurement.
{"formula": "Zr3Pd4", "space_group": "R-3", "property": "plasma frequency and Fermi velocity", "method": {"name": "r²SCAN", "program": "The DFT code and BoltzTraP2 26.3.1", "known_error": "In our tests on 28 metals, its plasma frequencies missed the measured ones by 13% in the median and were mostly too high, most of all in the magnets Fe and FeSn, at 1.7 and 2.6 times the measured."}, "notes": ["BoltzTraP2 interpolated the bands from 442 irreducible k-points. The sums over the Fermi surface are at 300 K, without spin–orbit coupling. The plasma frequency is Drude's, unscreened. All electrons are taken to have one mean free path λ, which isn't calculated. Correlations that make electrons heavier are left out."], "structure": {"cell": {"a": 12.562, "c": 5.549}, "sites": [["Zr", "18f", 0.0426, 0.2164, 0.2236], ["Pd", "3a", 0, 0, 0], ["Pd", "3b", 0, 0, 0.5], ["Pd", "18f", 0.054, 0.2695, 0.7078]], "relaxed_in": "r²SCAN", "starting_structure": "a calculated one from the Materials Project"}, "values": {"plasma_frequency_eV": 2.65, "rms_fermi_velocity_1e5_m_per_s": 2.99, "resistivity_times_mean_free_path_1e-16_ohm_m2": 22.0, "lowest_plasma_frequency_eV": 2.33, "highest_plasma_frequency_eV": 3.2, "resistivity_times_mean_free_path_along_best_axis_1e-16_ohm_m2": 15.6, "resistivity_times_mean_free_path_along_worst_axis_1e-16_ohm_m2": 27.8}, "ground_state": {"method": "r²SCAN", "program": "dft", "energy_above_hull_meV_per_atom": 19, "magnetic_order": "none"}, "notes_on_the_results": {"notes": ["The plasma frequency is 2.33 eV in the ab plane and 3.20 along c, with a root mean square of 2.65.", "The resistivity times λ is 27.8 × 10⁻¹⁶ Ω m² in the ab plane and 15.6 along c, with a harmonic mean of 22.0."]}, "run_times": {"this_property": ["r²SCAN single point with band energies, 5 runs (14 atoms, 175 k-points): from 15 s (bands at 62 k-points) to 30 s (bands at 320 k-points) on 16 vCPUs (AMD EPYC), summing to 2.0 min.", "BoltzTraP2, band interpolation and Boltzmann transport, 3 runs (14 atoms, 9 bands): from 2 s (62 irreducible k-points) to 5 s (442 irreducible k-points) on 4 vCPUs (AMD EPYC), summing to 10 s.", "Together these used 32 vCPU-minutes."]}}